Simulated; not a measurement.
{"formula": "RbH4Cl", "space_group": "Pmmn", "property": "electric field gradients and quadrupole couplings", "method": {"name": "r²SCAN", "program": "dft", "known_error": "In our tests on 74 crystals, 83 quadrupole couplings of various elements lay typically 10% from the measured ones, and within 25% four times in five, though small ones can be far off."}, "notes": ["The gradients are for atoms at rest. Vzz is the tensor's principal value of largest size. A coupling is the size of eQVzz/h, for the isotope's tabulated quadrupole moment Q (Stone, IAEA, INDC(NDS)-0833, 2021). A site's number counts its element's sites in the structure's order.", "Our tests had no ²H.", "The remaining notes are on the crystal's structure and ground state.", "The gap in r²SCAN is typically 20 to 30% too narrow, by our tests."], "caution": "Some of these results are doubtful; see the notes after them.", "values": {"sites": {"Rb": {"Vzz_1e21_V_per_m2": -3.47, "asymmetry": 0.93, "isotope": "87Rb", "quadrupole_coupling_size_MHz": 11.2, "highest_NQR_line_MHz": 6.35}, "H1": {"Vzz_1e21_V_per_m2": 3.14, "asymmetry": 0.01, "isotope": "2H", "quadrupole_coupling_size_MHz": 0.217, "highest_NQR_line_MHz": 0.163}, "H2": {"Vzz_1e21_V_per_m2": 3.06, "asymmetry": 0.01, "isotope": "2H", "quadrupole_coupling_size_MHz": 0.211, "highest_NQR_line_MHz": 0.159}, "Cl": {"Vzz_1e21_V_per_m2": 0.056, "asymmetry": 0.57, "Vzz_axis": "along c", "isotope": "35Cl", "quadrupole_coupling_size_MHz": 0.11, "highest_NQR_line_MHz": 0.058}}}, "structure": {"origin_choice": 2, "cell": {"a": 5.143, "b": 6.503, "c": 6.184}, "sites": [["Rb", "2a", 0.25, 0.25, 0.1765], ["H", "4e", 0.25, 0.0112, 0.6498], ["H", "4e", 0.25, 0.5598, 0.5547], ["Cl", "2b", 0.25, 0.75, 0.1414]], "relaxed_in": "r²SCAN", "starting_structure": "a calculated one from the Alexandria database"}, "ground_state": {"method": "r²SCAN", "program": "dft", "energy_above_hull_meV_per_atom": 31, "magnetic_order": "none"}, "notes_on_the_results": {"notes": ["By Löwdin's projections, Cl's p orbital along the axis of Vzz holds 1.94 electrons, and the two across it 1.94 each on average. These counts move charge from anions to cations, so they compare only between sites with like neighbours, and to about 0.03 electron. In our tests an imbalance of under 0.2 electron followed the gradient poorly.", "Where the asymmetry is near 1, Vzz's sign and axis say little.", "The remaining notes are on the crystal's structure and ground state.", "The crystal's relaxation began in space group P-1 with 12 atoms in the primitive cell, and ended within 0.03 Å of the higher symmetry of space group Pmmn."]}, "run_times": {"this_property": ["r²SCAN single point with electric field gradients (12 atoms, 180 k-points): 5 s on 4 vCPUs (Intel Xeon).", "r²SCAN single point (12 atoms, 180 k-points): 10 s on 4 vCPUs (Intel Xeon).", "Together these used 60 vCPU-seconds."]}}